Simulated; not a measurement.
{"formula": "Fe6Si2B", "space_group": "P-62m", "property": "phonon-limited electrical resistivity", "method": {"name": "Harmonic phonons and their coupling to each spin's electrons by linear response in PBEsol, without spin–orbit coupling, and then the Boltzmann equation with the spins held in the ground state's order, whose result our own script scales to the converged plasma energies", "program": "dft", "known_error": "It leaves out magnons and disorder of the spins, and in our tests it gave 0.24 to 0.79 times the measured resistivities of seven magnets that are ordered at 300 K, and Fe's current a polarisation of 21%, against 77% measured in a film (arXiv:2412.20531)."}, "notes": ["The mesh of phonons stands for a supercell 12 Å wide.", "The resistivity that is given without an axis is the inverse of the conductivity's mean over directions, any mean free path is a mean too, and each plasma energy a root mean square.", "The current is shared between the spins by Ziman's formula, as if only phonons scattered, and no collision flipped a spin.", "Magnons and disorder of the spins are left out. They add to the resistivity and mix the two spins' currents, the more so the nearer the ordering temperature is, which isn't calculated here.", "A magnet's phonons are interpolated plainly, with no correction from the mesh for the Fermi surface, which can put λ a fifth or more off.", "These numbers are for spins that are held in order, which can itself make directions differ. If the real crystal orders only below 300 K, or not at all, then at 300 K its current isn't polarised, and any disordered moments may scatter more than the phonons do.", "It's in PBEsol since we don't run r²SCAN's linear response on magnets.", "The remaining notes are on the crystal's structure and ground state.", "r²SCAN can give a metal moments that are too large, or that the real one lacks, and can choose the wrong order."], "caution": "Some of these results are doubtful; see the notes after them.", "values": {"resistivity_300K_microohm_cm": 27, "resistivity_by_axis_300K_microohm_cm": {"a": 35, "c": 19}, "current_weighted_mean_free_path_300K_nm": 8.5, "currents_spin_polarisation_towards_the_majority_percent": 86, "largest_size_of_that_polarisation_along_any_direction_percent": 88, "carriers_by_spin": {"majority": {"plasma_energy_eV": 3.0, "states_at_fermi_level_per_eV_per_atom": 0.2, "electron_phonon_coupling_lambda": 0.24, "transport_electron_phonon_coupling": 0.26}, "minority": {"plasma_energy_eV": 1.3, "states_at_fermi_level_per_eV_per_atom": 0.46, "electron_phonon_coupling_lambda": 0.68, "transport_electron_phonon_coupling": 0.67}}}, "structure": {"cell": {"a": 6.155, "c": 2.933}, "sites": [["Fe", "3f", 0.2423, 0, 0], ["Fe", "3g", 0.6153, 0, 0.5], ["Si", "2c", "1/3", "2/3", 0], ["B", "1b", 0, 0, 0.5]], "relaxed_in": "r²SCAN", "starting_structure": "a calculated one, made by putting other elements into a structure from the Materials Project or the Crystallography Open Database and relaxing it with the learned potential PET-OMat"}, "ground_state": {"method": "r²SCAN", "program": "dft", "energy_above_hull_meV_per_atom": 0, "magnetic_order": "ferromagnetic"}, "notes_on_the_results": {"notes": ["The values aren't for the structure given, but for the one to which it relaxes again in PBEsol, where its volume is 3.0% smaller. The moments within its atoms' spheres are 15% below the ground state's, and its net moment is 11.92 μB per formula unit, against the ground state's 13.29.", "Any mean free path isn't scaled to the converged plasma energies, and its convergence wasn't checked. With an eighth of the points on the mesh for the Fermi surface, the resistivity differs by up to 4%. For any spin that carries much of the current, the full mesh's density of states is within 3% of the converged one. The phonons' own mesh wasn't refined."]}, "run_times": {"this_property": ["PBEsol single point, 2 runs (9 atoms, spin-polarised): 13 s (128 k-points) and 39 s (1,088 k-points) on 4 vCPUs (Intel Xeon).", "PBEsol relaxation (9 atoms, 468 k-points, spin-polarised, 7 steps): 73 s on 4 vCPUs (Intel Xeon).", "PBEsol DFPT electron–phonon coupling with its ground state and Boltzmann resistivity (9 atoms, 432 k-points, 16-point q-mesh, 5,488-point fine k- and q-mesh, spin-polarised): 29 min on 60 vCPUs (Intel Xeon).", "Together these used 30 vCPU-hours."]}}